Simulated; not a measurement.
{"formula": "MnPt9Zn2", "space_group": "P4/mmm", "property": "Bader charges", "method": {"name": "r²SCAN, with Bader's analysis of the density", "program": "our DFT code", "known_error": "In our tests on over 100 crystals, our DFT code's and VASP's mean charges of an element differed by 0.01 e in the median, and by about 0.3 e at most, in perchlorates, where our DFT code's match a calculation with all the electrons."}, "notes": ["Sites are numbered by element in the order of the structure's list, and are given only where an element's atoms differ by 0.05 e or more.", "A Bader charge is not an oxidation state: in a salt it's usually smaller, and in an alloy it also counts how the atoms share the space.", "Our own script averages the atoms' charges, and gives any maximum of the density on a bond between two like atoms of a non-metal or metalloid to those atoms.", "Electrons between the atoms, as in an electride, count as an atom's unless the density has a maximum there.", "The values leave out spin–orbit coupling.", "The remaining notes are on the crystal's structure and ground state.", "r²SCAN can give a metal moments that are too large, or that the real one lacks, and can choose the wrong order."], "caution": "The crystal's structure or ground state is in some doubt; see the notes after the results.", "structure": {"cell": {"a": 3.903, "c": 11.671}, "sites": [["Mn", "1a", 0, 0, 0], ["Pt", "1c", 0.5, 0.5, 0], ["Pt", "2e", 0, 0.5, 0.5], ["Pt", "2h", 0.5, 0.5, 0.3334], ["Pt", "4i", 0, 0.5, 0.1672], ["Zn", "2g", 0, 0, 0.335]], "relaxed_in": "r²SCAN", "starting_structure": "a calculated one from the Alexandria database"}, "values": {"mean_charges_e": {"Mn": 1.13, "Pt": -0.31, "Zn": 0.81}, "charges_of_unlike_sites_e": {"Pt1": -0.36, "Pt2": -0.27, "Pt3": -0.27, "Pt4": -0.32}, "mean_basin_volumes_Å3": {"Mn": 9.5, "Pt": 16.5, "Zn": 9.7}}, "ground_state": {"method": "r²SCAN", "program": "our DFT code", "energy_above_hull_meV_per_atom": 0, "magnetic_order": "ferromagnetic", "kind_of_order_is_decided_in_this_method": false}, "notes_on_the_results": {"notes": ["The remaining notes are on the crystal's structure and ground state.", "The magnetic order is undecided, since the lowest states are too close to rank with confidence."]}, "run_times": {"this_property": ["Our DFT code, r²SCAN single point with Bader charges (12 atoms, 648 k-points, spin-polarised): 44 s on 16 vCPUs (AMD EPYC)."]}}